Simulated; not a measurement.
{"formula": "YScO3", "space_group": "Pnma", "property": "band gap under pressure", "method": {"name": "r²SCAN, from cells of slightly less and more volume with the shape and atoms relaxed, at 0 K", "program": "dft", "known_error": "In our tests of r²SCAN on nine mostly stiff crystals without moments, the gap's dE/d ln V was on average 1.0 eV from the measured one and its dE/dP 7 meV per GPa, though a soft crystal's error per GPa can be many times that."}, "notes": ["The remaining notes are on the crystal's structure and ground state.", "The gap in r²SCAN is typically 20 to 30% too narrow, by our tests."], "structure": {"cell": {"a": 5.712, "b": 7.912, "c": 5.42}, "sites": [["Y", "4c", 0.0631, 0.25, 0.4801], ["Sc", "4a", 0, 0, 0], ["O", "4c", 0.4433, 0.25, 0.6294], ["O", "8d", 0.194, 0.5678, 0.6912]], "relaxed_in": "r²SCAN", "starting_structure": "a calculated one from the Materials Project"}, "values": {"gap_slope_with_pressure_meV_per_GPa": 9.5, "gap_slope_with_log_volume_eV": -1.66, "least_direct_gap_slope_with_log_volume_eV": -1.66, "hydrostatic_bulk_modulus_GPa": 176}, "ground_state": {"method": "r²SCAN", "program": "dft", "energy_above_hull_meV_per_atom": 15, "band_gap_eV": 5.06, "magnetic_order": "none"}, "notes_on_the_results": {"notes": ["With 2% less and more volume (steps of 0.02 in ln V), and the shape and atoms relaxed, the pressure changes by +3.67 and −3.36 GPa, which is a bulk modulus of 176 GPa. Each 1% of volume changes a by 0.22%, b by 0.47% and c by 0.31%.", "The r²SCAN gap changes by +31 meV when squeezed and by −35 meV when stretched, so dE/d ln V is −1.66 eV and dE/dP is 9.5 meV per GPa.", "The gap stays direct, so the least direct gap has nearly the same slope."]}, "run_times": {"this_property": ["r²SCAN relaxation in a fixed cell, 8 runs (20 atoms, 150 k-points): from 14 s (3 steps) to 55 s (5 steps) on 16 vCPUs, summing to 3.1 min.", "r²SCAN single point with band energies, 3 runs (20 atoms, 36 k-points): from 4 s (bands at 44 k-points) to 9 s (bands at 60 k-points) on 16 vCPUs (AMD EPYC), summing to 18 s.", "Together these used 55 vCPU-minutes."]}}